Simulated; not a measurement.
{"formula": "AsSBr", "space_group": "P2_1/c", "property": "effective masses", "method": {"name": "r²SCAN+rVV10 without spin–orbit coupling or phonons, as the bare bands' conductivity masses, averaged over each edge's carriers at 300 K", "program": "The DFT code and BoltzTraP2 26.3.1", "known_error": "In our tests against HSE06 with spin–orbit coupling, r²SCAN's mean masses were 8% off for the electrons of 12 semiconductors and 13% off for the holes of nine, which were mostly too light."}, "notes": ["A carrier's mass is the harmonic mean over directions.", "The distance to the next band is the least at one k-point, among the states within 0.1 eV of the edge.", "Coordinates of k are in the reciprocal axes of the conventional cell.", "The remaining notes are on the crystal's structure and ground state.", "The gap in r²SCAN+rVV10 is typically 20 to 30% too narrow, by our tests."], "structure": {"cell": {"a": 8.374, "b": 4.098, "c": 12.841, "beta": 134.98}, "sites": [["As", "4e", 0.0032, 0.1555, 0.3615], ["S", "4e", 0.2191, 0.0388, 0.3192], ["Br", "4e", 0.3052, 0.4824, 0.5789]], "relaxed_in": "r²SCAN+rVV10", "starting_structure": "a calculated one from the Open Quantum Materials Database"}, "values": {"electron_mass_mₑ": 0.87, "electron_masses_by_direction_mₑ": {"along b": 0.7, "at 4° from a": 0.81, "at 4° from the normal to the ab plane": 1.3}, "electron_density_of_states_mass_mₑ": 0.83, "effective_density_of_conduction_states_at_300_K_per_cm3": 1.9e+19, "conduction_bottom_at": "zone-boundary point k = (0.5, 0, −1)", "distance_to_the_next_conduction_band_eV": 0.05, "hole_mass_mₑ": 2.4, "hole_masses_by_direction_mₑ": {"at 19° from [101]": 1.3, "at 22° from the normal to the bc plane": 3.6, "along b": 4.5}, "hole_density_of_states_mass_mₑ": 3.5, "effective_density_of_valence_states_at_300_K_per_cm3": 1.6e+20, "valence_top_at": "Γ", "distance_to_the_next_valence_band_eV": 0.15}, "ground_state": {"method": "r²SCAN+rVV10", "program": "dft", "energy_above_hull_meV_per_atom": 0, "magnetic_order": "none"}, "run_times": {"this_property": ["r²SCAN+rVV10 single point with band energies, 6 runs (12 atoms, 36 k-points): from 6 s (bands at 56 k-points) to 20 s (bands at 320 k-points) on 16 vCPUs (AMD EPYC), summing to 76 s.", "BoltzTraP2, band interpolation and Boltzmann transport (12 atoms, 5 bands, 663 irreducible k-points): 21 s on 4 vCPUs (AMD EPYC).", "Together these used 22 vCPU-minutes."]}}